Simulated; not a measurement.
{"formula": "Sn2OBrF", "space_group": "Cmme", "property": "refractive index and optical absorption", "method": {"name": "r²SCAN by independent particles, moved to HSE06's gap, without excitons, local fields, phonons or spin–orbit coupling", "program": "dft", "known_error": "In our tests on 54 crystals with direct gaps over 1.2 eV, it missed the refractive index measured below the gap by 3% on average, while Abbe numbers were about a quarter too high, and absorption near the edge was often only half the measured."}, "notes": ["The onsets share the error of HSE06's gap. In our tests on 31 oxides and halides of Zn, Cd, Ga, In, Ge, Sn or Sb, HSE06's gap was nearly always narrower than the measured one, by 0.55 eV on average.", "The remaining notes are on the crystal's structure and ground state.", "The gap in r²SCAN is typically 20 to 30% too narrow, by our tests."], "values": {"refractive_index_at_long_wavelengths": 2.34, "electronic_permittivity": 5.49, "refractive_index_at_589_nm": 2.49, "refractive_index_at_589_nm_by_polarisation": {"along a": 2.52, "along b": 2.46, "along c": 2.5}, "birefringence_at_long_wavelengths": 0.057, "birefringence_at_589_nm": 0.054, "abbe_number": null, "onset_of_direct_absorption_at_1_per_μm_eV": 2.74, "onset_above_band_gap_eV": 0.33, "onset_of_direct_absorption_at_10_per_μm_eV": 3.68, "direct_absorption_at_589_nm_per_μm": 0, "efficiency_of_an_ideal_solar_cell_0.5_μm_thick_by_direct_absorption_percent": 6.5}, "structure": {"cell": {"a": 5.684, "b": 12.614, "c": 5.716}, "sites": [["Sn", "8m", 0, 0.0982, 0.2163], ["O", "4a", 0.25, 0, 0], ["Br", "4g", 0, 0.25, 0.7712], ["F", "4b", 0.25, 0, 0.5]], "relaxed_in": "r²SCAN", "starting_structure": "a calculated one, made by putting other elements into a structure from the Materials Project or the Crystallography Open Database and relaxing it with the learned potential PET-OMat"}, "ground_state": {"method": "r²SCAN", "program": "dft", "energy_above_hull_meV_per_atom": 34, "magnetic_order": "none"}, "notes_on_the_results": {"notes": ["Every transition is moved up by 0.44 eV, which makes the least direct gap 2.67 eV, as in HSE06. The band gap in HSE06 is 2.41 eV, and without phonons nothing is absorbed between the two.", "The transition across r²SCAN's least direct gap, at Γ, is allowed: its Kane energy 2|p|²/m is 1.63 eV, as a mean over polarisations (0.00 along a, 4.9 along b and 0.00 along c).", "Some polarisation reaches 1 per μm at 2.68 eV, and at 3.45 eV all of them do, a spread of 0.77 eV. By axis, it is first reached at 3.45 eV along a, 2.68 eV along b and 3.36 eV along c.", "Up to 10 eV, the mean ε₂, smoothed by 0.1 eV, has peaks of 9.8 at 5.6 eV and 9.3 at 6.3 eV.", "The mean index rises by 0.1399 from 656 to 486 nm, for an Abbe number of 10.7, which doesn't count, since the crystal absorbs at or near those wavelengths.", "Sunlight (AM1.5G) offers 7.4 mA/cm² above the band gap of 2.41 eV, of which a film 500 nm thick on a mirror, with no reflection at its front, absorbs 3.4 by direct transitions. With only the radiative loss of a perfect absorber with that gap, a film's efficiency would be 6.5%."]}, "run_times": {"this_property": ["HSE06 single point with band energies (10 atoms, 48 k-points, bands at 2 k-points): 14 s on 16 vCPUs (Intel Xeon).", "r²SCAN single point with independent-particle optics (10 atoms, 96 k-points, 48-point k-mesh for the optics, 88 bands, k·p interpolation between the k-points): 40 s on 4 vCPUs (Intel Xeon).", "r²SCAN single point with independent-particle optics (10 atoms, 96 k-points, 1 k-point for the optics, 17 empty bands): 16 s on 4 vCPUs (Intel Xeon).", "Together these used 7.5 vCPU-minutes."]}}